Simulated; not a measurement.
{"formula": "Cs2Ba3(P2O7)2", "space_group": "P2_12_12_1", "property": "relaxed structure and ground state", "method": {"name": "PBEsol", "program": "dft", "in_general": "The crystal is relaxed with density functional theory in a plane-wave PAW code, using PBEsol, a GGA functional, with spin. DFT starts from a learned potential's guess (PET-MAD or PET-OMat) where that lies near the starting structure, and from the starting structure too where the guess goes far. A few collinear magnetic orders are tried wherever a moment survives, and the relaxation keeps the starting symmetry unless such an order lowers it. All this is at 0 K, for perfectly ordered crystals, without zero-point energy, spin–orbit coupling, a Hubbard U or long-range dispersion forces."}, "values": {"volume_Å3_per_atom": 17.48, "density_g_per_cm3": 4.24, "formation_energy_eV_per_atom": -2.699, "band_gap_eV": 4.92, "least_direct_gap_eV": 4.92, "magnetic_order": "none"}, "structure": {"cell": {"a": 8.947, "b": 9.625, "c": 18.675}, "sites": [["Cs", "4a", 0.0848, 0.1966, 0.1253], ["Cs", "4a", 0.2267, 0.6659, 0.8266], ["Ba", "4a", 0.0629, 0.0339, 0.5074], ["Ba", "4a", 0.0857, 0.1476, 0.8857], ["Ba", "4a", 0.2525, 0.6679, 0.163], ["P", "4a", 0.0212, 0.8721, 0.0113], ["P", "4a", 0.1069, 0.956, 0.7142], ["P", "4a", 0.1168, 0.9544, 0.2956], ["P", "4a", 0.2157, 0.5884, 0.4934], ["O", "4a", 0.0021, 0.4834, 0.7238], ["O", "4a", 0.0316, 0.3054, 0.5587], ["O", "4a", 0.0421, 0.4852, 0.2282], ["O", "4a", 0.05, 0.7628, 0.0688], ["O", "4a", 0.0887, 0.8126, 0.6813], ["O", "4a", 0.1132, 0.0737, 0.6591], ["O", "4a", 0.1145, 0.714, 0.5047], ["O", "4a", 0.1182, 0.463, 0.4561], ["O", "4a", 0.1481, 0.9922, 0.3741], ["O", "4a", 0.1465, 0.9779, 0.0011], ["O", "4a", 0.1634, 0.3903, 0.9364], ["O", "4a", 0.1756, 0.8077, 0.2801], ["O", "4a", 0.219, 0.4688, 0.063], ["O", "4a", 0.2238, 0.0595, 0.2489]], "relaxed_in": "PBEsol", "starting_structure": "a measured one from the Crystallography Open Database", "before_relaxation": {"space_group": "P2_12_12_1", "cell": {"a": 9.017, "b": 9.606, "c": 18.689}, "sites": [["Cs", "4a", 0.0827, 0.1917, 0.1283], ["Cs", "4a", 0.2325, 0.6683, 0.8304], ["Ba", "4a", 0.0671, 0.0263, 0.5092], ["Ba", "4a", 0.0837, 0.147, 0.8845], ["Ba", "4a", 0.2485, 0.6662, 0.163], ["P", "4a", 0.0193, 0.8733, 0.0101], ["P", "4a", 0.1033, 0.9589, 0.7141], ["P", "4a", 0.1192, 0.9559, 0.2944], ["P", "4a", 0.2122, 0.5924, 0.4945], ["O", "4a", 0.0076, 0.4829, 0.7265], ["O", "4a", 0.0327, 0.3072, 0.5587], ["O", "4a", 0.0329, 0.4915, 0.2318], ["O", "4a", 0.0467, 0.7639, 0.0676], ["O", "4a", 0.0872, 0.817, 0.68], ["O", "4a", 0.1141, 0.0754, 0.6603], ["O", "4a", 0.1149, 0.7193, 0.5041], ["O", "4a", 0.1158, 0.4661, 0.4591], ["O", "4a", 0.1437, 0.9924, 0.3729], ["O", "4a", 0.1456, 0.9754, 0.0007], ["O", "4a", 0.1679, 0.3882, 0.9384], ["O", "4a", 0.1747, 0.8087, 0.2803], ["O", "4a", 0.225, 0.4612, 0.0643], ["O", "4a", 0.2344, 0.0559, 0.2519]]}}, "measured": ["The calculation began from the structure of COD 7037898 (Li et al., Dalton Transactions, 2016, doi:10.1039/c5dt05026j)."], "notes_on_the_results": {"notes": ["Relaxed Cs₂Ba₃(P₂O₇)₂: space group P2_12_12_1, 92 atoms in the primitive cell, 17.48 Å³ per atom, 4.24 g/cm³", "Neighbours: Cs1 has 11 O at 2.93 to 3.61 Å and 4 P at 3.40 to 3.68 Å [1 more O at 3.80 Å]. Cs2 has 10 O at 3.05 to 3.59 Å [1 more O at 3.80 Å]. Ba1 has 8 O at 2.61 to 3.11 Å. Ba2 and Ba3 have 7 O at 2.55 to 2.94 Å [more O from 3.60 Å]. P1, P2 and P4 have 4 O at 1.52 to 1.66 Å. P3 has 4 O at 1.52 to 1.64 Å and 1 Cs at 3.40 Å. O1, O2, O4, O6, O10 and O11 have 1 P at 1.52 to 1.54 Å, 2 Ba at 2.61 to 2.89 Å and 1 Cs at 3.18 to 3.56 Å. O3 has 1 P at 1.52 Å, 1 Ba at 2.85 Å and 3 Cs (1 at 3.13, 1 at 3.40 and 1 at 3.59 Å). O5 has 1 P at 1.52 Å, 1 Ba at 2.55 Å and 2 Cs at 3.10 and 3.30 Å. O7 has 1 P at 1.52 Å, 2 Ba at 2.79 and 3.11 Å and 2 Cs at 3.02 and 3.61 Å. O8 and O14 have 2 P at 1.64 to 1.66 Å (130 to 133° apart) and 2 Cs at 2.93 to 3.27 Å. O9 has 1 P at 1.54 Å, 2 Ba at 2.63 and 2.74 Å and 2 Cs at 3.53 and 3.59 Å. O12 and O13 have 1 P at 1.53 Å, 2 Ba at 2.66 to 2.94 Å and 1 Cs at 3.11 Å. The shortest Ba–P distance is 3.30 Å.", "Formation energy: −2.699 eV per atom, from bcc Cs (space group Im-3m), bcc Ba (space group Im-3m), black P (space group Cmce; measured enthalpies usually start from red P or else from white P, which lies higher) and O₂ molecules.", "Magnetism: no moments survive from a start with parallel spins.", "Band gap (PBEsol): 4.92 eV, direct, at Γ."]}, "run_times": {"this_calculation": ["The learned potential PET-MAD, first guess at the structure, which DFT may not use (92 atoms): 31 s on 4 vCPUs (AMD EPYC).", "PBEsol single point, 2 runs (92 atoms): 42 s (8 k-points, spin-polarised) and 64 s (24 k-points) on 16 vCPUs (Intel Xeon).", "PBEsol relaxation (92 atoms, 8 k-points, 8 steps): 59 s on 16 vCPUs (Intel Xeon).", "PBEsol single point with band energies, 2 runs (92 atoms, 8 k-points): 72 s (bands at 4 k-points) and 2.8 min (bands at 28 k-points) on 16 vCPUs (Intel Xeon).", "Together these used 1.8 vCPU-hours."]}}